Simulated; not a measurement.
{"formula": "WO3", "space_group": "Pbcn", "property": "point defect", "of": {"defect": "interstitial Li"}, "method": {"name": "DD-RSH-CAM supercell at one k-point, with the atoms held where r²SCAN left them after a search in PBEsol, and corrected for its size", "program": "VASP 6.6.1, with our DFT code for the band gap and the permittivities, and pydefect 0.10.1 for the correction", "known_error": "This sort of defect wasn't checked systematically, but donors' levels deeper than 0.1 eV were 0.4 eV from measured ones on average, and anion vacancies' 0.2 eV."}, "notes": ["Charges from +1 to −1 were calculated, in a supercell of 64 atoms whose images lie 10.5 Å apart. There, at one mean-value k-point, away from Γ, VASP relaxed eight defect structures with PBEsol, and then, with r²SCAN, the best at each charge that the defect held. A relaxation stops, often at its first step in the second functional, once it is predicted to gain under 4 meV more in the first or 8 meV in the second, and that gain is counted. One that runs out of steps may have up to 50 meV left. The size correction (after Kumagai and Oba) uses a static permittivity of 11 to over 200 by axis.", "Only its likeliest places were calculated, so a lower one may have been missed. Only the nearest neighbours are listed, so longer bonds may be left out.", "A shallow level's depth isn't the hybrid's own, since the model takes its mass and permittivity from the study in r²SCAN.", "The remaining notes are on the crystal's structure and ground state.", "A measured crystal that otherwise matches it is reported with a distortion to a lower symmetry, which the calculated one lacks.", "The gap in r²SCAN is typically 20 to 30% too narrow, by our tests."], "caution": "Some of these results are doubtful; see the notes after them.", "structure": {"cell": {"a": 7.338, "b": 7.769, "c": 7.58}, "sites": [["W", "8d", 0.2482, 0.2181, 0.0279], ["O", "8d", 0.0004, 0.2206, 0.9655], ["O", "8d", 0.2144, 0.2424, 0.2594], ["O", "8d", 0.2181, 0.4948, 0.0122]], "relaxed_in": "r²SCAN", "starting_structure": "a calculated one from the Materials Project"}, "values": {"host_band_gap_eV": 3.75, "stable_charges": [1, 0], "transition_levels": [{"charges": "+1/0", "above_valence_band_eV": 3.75, "below_conduction_band_eV": 0.0, "kind": "shallow donor"}]}, "ground_state": {"method": "r²SCAN", "program": "our DFT code", "energy_above_hull_meV_per_atom": 0, "magnetic_order": "none"}, "notes_on_the_results": {"notes": ["VASP then ran DD-RSH-CAM on two of the defect's structures and on the perfect cell, with the atoms held. Those are the states that were stable in r²SCAN or might become so, and the hybrid hasn't tested any other charge. The valence-band top is the perfect cell's highest level, moved by r²SCAN's step from its k-point to the true top, and the gap of 3.8 eV is DD-RSH-CAM's by our DFT code. These values leave out spin–orbit coupling, which narrows the ground state's gap by 0.07 eV. DD-RSH-CAM's share of exact exchange falls from 100% at short range to 19% at long range, which is the inverse of the crystal's electronic permittivity, and is half way between at 0.4 Å. Where a band edge is made of d levels whose shell isn't full, DD-RSH-CAM's gap can be far too wide: by 1 to 3 eV in the monoxides from MnO to NiO (Liu et al., 2020, J. Phys.: Condens. Matter 32, 015502). In our tests it is 0.7 eV too wide in TiO₂, whose shell is empty, and in LiCoO₂, whose cobalt has no moment, it is 6.5 eV where HSE06 gives 4.2.", "As the Fermi level rises through the gap, the defect's charge goes from +1 to 0. (+1/0) is shallow: no deeper state of its electron was found, and a hydrogen-like model with a calculated band mass of 0.42 free-electron masses binds it by under 0.01 eV. No negative state was found to be stable in the gap.", "Counting from the valence-band top, the study from r²SCAN's energies, in HSE06's gap of 2.9 eV, has (+1/0) shallow, under 0.01 eV from the conduction-band bottom by a hydrogen-like model.", "At a charge of +1, it has 5 O at 2.14 to 2.40 Å.", "In DD-RSH-CAM some of the charge is in a band at a charge of 0, so that state is left out.", "These further numbers aren't settled. A state at a charge of 0 isn't counted, since some of the charge is in a band. If it is counted, then by DD-RSH-CAM's own states, at +1 and 0, (+1/0) lies 0.09 eV below the conduction-band bottom. The energy of so spread an electron depends on the cell. At its one k-point, the perfect crystal's lowest empty level lies 0.20 eV above the conduction-band bottom, and the electron gains up to 0.36 eV by exchange with itself."]}, "run_times": {"this_property": ["Our DFT code, r²SCAN DFPT permittivity and Born charges with their ground state (32 atoms, 36 k-points, further k-points of its own for the field's response): 1.9 min on 16 vCPUs (AMD EPYC).", "Our DFT code, RPA@r²SCAN dielectric matrix at one q-point with its ground state (32 atoms, 2 k-points, 1,803 empty bands, 150 eV screening cutoff): 73 s on 16 vCPUs (AMD EPYC).", "Our DFT code, DD-RSH-CAM single point (32 atoms, 3×3×3 k-mesh): 2.0 min on 16 vCPUs (AMD EPYC).", "Our DFT code, HSE06 single point (32 atoms, 3×3×3 k-mesh): 70 s on 16 vCPUs (AMD EPYC).", "Our DFT code, r²SCAN single point with band energies (32 atoms, 54 k-points, bands at 4 k-points): 9 s on 16 vCPUs (AMD EPYC).", "Our DFT code, r²SCAN DFPT Γ-point phonons, permittivity and Born charges with their ground state (32 atoms, 36 k-points, further k-points of its own for the field's response): 3.5 min on 16 vCPUs (AMD EPYC).", "Our DFT code, r²SCAN DFPT Γ-point phonons with their ground state (32 atoms, 128 k-points): 3.9 min on 16 vCPUs (AMD EPYC).", "pydefect, finite-size charge corrections, 12 runs: 2 to 3 s each on 4 vCPUs, summing to 26 s.", "Its runs, timed or not, include those on the perfect crystal, and the semilocal search for the defect's structures."]}}